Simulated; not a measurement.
{"formula": "LiAgCl4", "space_group": "C2/c", "property": "relaxed structure and formation energy", "method": {"name": "r²SCAN+rVV10", "program": "dft", "known_error": "On layered crystals in our tests, it missed measured formation enthalpies by 0.08 eV per atom and volumes by 1.9% on average. Its competing phases and elements may have used any of our builds. Put on one zero, their energies agreed within 0.13 meV per atom in nine of ten, but about one magnetic run in fifty ended in another state."}, "notes": ["A learned potential took the relaxation's first steps, and DFT finished it. No distortion of lower symmetry was looked for, except any that an order of spins or orbitals brings, so the crystal may be unstable against one.", "The hull is built from a list of measured and predicted phases of these elements, in the same method. Most of those were relaxed by a learned potential and then loosely by DFT, which in a few left the potential's cell as it was.", "In our tests the cohesive energies of 22 transition metals missed by 0.4 eV per atom on average, and a compound carries its elements' errors in proportion.", "A label such as Cl1 counts that element's sites, in the structure's order.", "The formation energy is relative to bcc Li, fcc Ag and Cl₂ molecules."], "caution": "Some of these results are doubtful; see the notes after them.", "structure": {"cell": {"a": 12.552, "b": 3.787, "c": 12.467, "beta": 117}, "sites": [["Li", "4e", 0, 0.4486, 0.25], ["Ag", "4a", 0, 0, 0], ["Cl", "8f", 0.1148, 0.0371, 0.8975], ["Cl", "8f", 0.1348, 0.3645, 0.1519]], "relaxed_in": "r²SCAN+rVV10", "before_relaxation": {"source": "a calculated one, made by putting other elements into a structure from the Materials Project or the Crystallography Open Database and relaxing it with the learned potential PET-OMat", "space_group": "C2/c", "cell": {"a": 13.41, "b": 4.01, "c": 12.607, "beta": 115.12}, "sites": [["Li", "4e", 0, 0.4166, 0.25], ["Ag", "4a", 0, 0, 0], ["Cl", "8f", 0.1065, 0.0506, 0.8946], ["Cl", "8f", 0.1225, 0.3437, 0.1479]]}}, "values": {"formation_energy_eV_per_atom": -1.014, "energy_above_hull_meV_per_atom": 17, "cohesive_energy_eV_per_atom": 2.69, "band_gap_eV": 0.85, "gap_is_direct": false, "least_direct_gap_eV": 0.95, "density_g_per_cm3": 3.23, "volume_Å3_per_atom": 22.0, "magnetic_order": "none", "dimensions_of_bonding": 2, "is_polar": false, "nearest_neighbours_Å": {"Ag–Cl": 2.32, "Li–Cl": 2.52}, "neighbours": {"Li": "6 Cl (2 at 2.52, 2 at 2.54 and 2 at 2.62 Å) [LiCl₆ octahedron, angles 81 to 99°]", "Ag": "6 Cl (2 at 2.32, 2 at 2.33 and 2 at 3.06 Å)", "Cl1": "1 Ag at 2.32 Å and 2 Li at 2.54 and 2.62 Å", "Cl2": "2 Ag at 2.33 and 3.06 Å and 1 Li at 2.52 Å"}, "shortest_distances_of_other_pairs_Å": {"Li–Ag": 3.55, "Li–Li": 3.79, "Ag–Ag": 3.79}, "lowest_mixture_of_other_formulas": [{"formula": "Ag3Cl5", "space_group": "C2/m", "share_of_atoms": 0.444, "formation_energy_eV_per_atom": -0.621, "structure_is_by_analogy": true}, {"formula": "LiCl", "space_group": "Fm-3m", "share_of_atoms": 0.333, "formation_energy_eV_per_atom": -2.126, "structure_is_from": "the Materials Project"}, {"formula": "Cl2", "space_group": "Cmce", "share_of_atoms": 0.222, "formation_energy_eV_per_atom": -0.207, "structure_is_from": "the Materials Project"}], "energy_above_that_mixture_meV_per_atom": 17}, "notes_on_the_results": {"notes": ["Through its 6 Cl, Li shares edges with 2 Li and 4 Ag. Through its 6 Cl, Ag shares edges with 4 Li and 2 Ag.", "The strongest bonds, judged by their lengths, form layers, and the shortest contact between those is Cl–Cl at 3.39 Å.", "Another structure of this formula, one from Alexandria in space group P2_1/c, lies 6 meV per atom above the crystal.", "No lower state came from starting with parallel or opposed spins.", "The band gap is indirect, from a point near k = (0.21, 0, −0.03) to the zone-boundary point k = (1, 0, 0). The least direct gap lies at the zone-boundary point k = (1, 0, 0). Here k is in the reciprocal axes of the conventional cell.", "At its size, the gap in r²SCAN+rVV10 is typically 20 to 40% too narrow, by our tests, and can be under half the real one."]}, "run_times": {"relaxation_and_ground_state": ["The learned potential PET-MAD, first guess at the structure, which DFT may not use (12 atoms): 11 s on 4 vCPUs (Intel Xeon).", "r²SCAN+rVV10 single point, 2 runs (12 atoms): 8 s (54 k-points, light settings) and 22 s (36 k-points, spin-polarised) on 4 vCPUs (Intel Xeon).", "r²SCAN+rVV10 single point, 2 runs (12 atoms): 7 s (200 k-points) and 7 s (54 k-points, spin-polarised, light settings) on 16 vCPUs (Intel Xeon).", "r²SCAN+rVV10 relaxation, 2 runs (12 atoms): 13 s (180 k-points, 2 steps) and 19 s (100 k-points, 7 steps) on 16 vCPUs (Intel Xeon).", "r²SCAN+rVV10 single point with band energies, 2 runs (12 atoms, 120 k-points): 6 s (bands at 20 k-points) and 21 s (bands at 152 k-points) on 16 vCPUs (Intel Xeon).", "Together these used 22 vCPU-minutes."]}}